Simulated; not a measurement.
{"formula": "ErPO4", "space_group": "I4_1/amd", "property": "the optical frequencies, with the atoms that move in each", "method": {"name": "lattice dynamics at Γ, starting from the crystal as relaxed in BLYP", "program": "our DFT code", "run_in": "BLYP", "as_run": ["Our DFT code calculated the vibrations at Γ by perturbation theory in BLYP, for the relaxed crystal."], "in_general": "The harmonic frequencies at the zone centre of the primitive cell are calculated in the ground state's own method and magnetic order, for a metal or an insulator. They leave out the longitudinal shift, anharmonicity and the rest of the zone, so they can't show that a crystal is stable. Against 15 or more crystals' measurements, r²SCAN's and HSE06's highest frequency was typically 2 or 3% off, more if soft. Our DFT code gives the force constants, or VASP the forces on displaced atoms, from which our own scripts take them. The scripts impose the crystal's symmetry and the acoustic sum rule, and find the modes.", "caveats": ["Our PAW files hold the 4f electrons of Er in the core, as those of a trivalent ion, so its 4f moments and levels are left out unless a method treats that shell by name."]}, "notes": ["Our DFT code calculated the vibrations at Γ by perturbation theory in BLYP, for the relaxed crystal."], "values": {"lowest_optical_vibration_at_Γ_in_cm⁻¹": 126, "highest_vibration_at_Γ_without_the_longitudinal_shift_in_cm⁻¹": 993}, "structure": {"origin_choice": 2, "cell": {"a": 6.969, "c": 6.07}, "sites": [["Er", "4a", 0, 0.75, 0.125], ["P", "4b", 0, 0.25, 0.375], ["O", "16h", 0, 0.0758, 0.2136]], "relaxed_in": "BLYP", "starting_structure": "a measured one from the Crystallography Open Database"}, "notes_on_the_results": {"notes": ["Optical vibrations at Γ in cm⁻¹, each with the element that has the largest share of its kinetic energy: 126 (×2, 86% Er), 131 (100% O), 132 (95% Er), 180 (×2, 47% O), 183 (×2, 80% O), 229 (100% O), 246 (55% O), 272 (×2, 75% O), 294 (67% O), 315 (100% O), 319 (×2, 98% O), 401 (100% O), 465 (100% O), 493 (×2, 74% O), 533 (100% O), 551 (×2, 80% O), 603 (67% O), 627 (71% O), 921 (×2, 57% O), 922 (100% O), 937 (100% O), 953 (×2, 58% O), 991 (54% O), 993 (60% O). In a polar crystal these are the transverse frequencies.", "Each element's frequency in cm⁻¹, if one of its atoms moved in every primitive cell, all in step, with the other atoms held, as a root mean square over sites and directions: Er 140, P 695 and O 561. The root mean square of all the frequencies at Γ, with the three acoustic ones as zero, is 542 cm⁻¹."]}, "run_times": {"this_calculation": ["Our DFT code, BLYP DFPT Γ-point phonons with their ground state (12 atoms, 4×4×4 k-mesh): 73 s on 4 vCPUs (Intel Xeon)."]}}